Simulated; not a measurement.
{"formula": "Ti8Ga2C3N3", "space_group": "P-3m1", "property": "optical response and colour of a metal", "method": {"name": "r²SCAN", "program": "dft", "known_error": "In our tests on 21 metals, its reflectance near 633 nm missed the measured one by 4 percentage points in the median, but by 19 to 28 in copper, TiN and AuAl₂, and in an earlier test by 38 in VN."}, "notes": ["The spectrum is that of independent particles, without local fields or spin–orbit coupling. The free electrons' damping isn't calculated, but taken as 0.1 eV. The transitions between bands are smeared by 0.1 eV, and their lifetimes, which would smooth peaks and dips, are left out.", "A reflectance is a flat surface's at normal incidence, and the colour is that of its mirror reflection in daylight. They and ε are means over polarisations. The film is free-standing and has that mean ε, and the sunlight is AM1.5G. The sphere is far smaller than the wavelength, and a value for a range is a mean over photon energy.", "The lowest plasmon is taken as the first energy at which ε₁ rises through zero with an ε₂ under 2, or under 5 if that zero is sharp. The strongest peak of energy loss can lie far higher. Over 8 eV ε₁ often grazes zero, so the plasmon can be many eV wide, and another zero could have counted. Its energy hasn't been tested against measurement."], "structure": {"cell": {"a": 3.042, "c": 23.049}, "sites": [["Ti", "2c", 0, 0, 0.1571], ["Ti", "2c", 0, 0, 0.3463], ["Ti", "2d", "1/3", "2/3", 0.0523], ["Ti", "2d", "1/3", "2/3", 0.4463], ["Ga", "2d", "1/3", "2/3", 0.2526], ["C", "1a", 0, 0, 0], ["C", "2d", "1/3", "2/3", 0.8891], ["N", "1b", 0, 0, 0.5], ["N", "2d", "1/3", "2/3", 0.6057]], "relaxed_in": "r²SCAN", "starting_structure": "a calculated one from the Open Quantum Materials Database"}, "values": {"unscreened_plasma_energy_of_free_electrons_eV": 2.32, "least_unscreened_plasma_energy_over_polarisations_eV": 1.62, "polarisation_of_plasmon_and_onset": "across c", "lowest_plasmon_eV": 13.43, "interband_onset_eV": null, "reflectance_percent": {"450 nm": 47, "550 nm": 54, "633 nm": 61, "650 nm": 60}, "permittivity_at_633_nm": {"ε1": -4.0, "ε2": 26}, "interband_ε2": {"0.5 eV": 62, "0.75 eV": 45, "1 eV": 34, "1.25 eV": 24, "1.5 eV": 29, "2 eV": 24, "3 eV": 13, "5 eV": 11}, "plasmonic_quality_−ε1/ε2_at_633_nm": 0.15, "colour_CIELAB": {"L*": 79, "a*": 2, "b*": 8, "C*": 8}, "sunlight_absorbed_by_an_opaque_piece_percent": 44, "daylight_through_a_10_nm_film_percent": 24, "width_of_hyperbolic_range_eV": 0.0, "absorption_of_a_small_sphere_in_water_um2_per_um3": {"400 to 700 nm": 16, "700 to 1350 nm": 4.5}, "mean_interband_ε2_from_800_to_2500_nm": 36}, "ground_state": {"method": "r²SCAN", "program": "dft", "energy_above_hull_meV_per_atom": 15, "magnetic_order": "none"}, "notes_on_the_results": {"notes": ["The free electrons' plasma energy is 2.32 eV (2.6 across c and 1.6 along c). The plasmon is given for light polarised across c, where the crystal conducts best. That polarisation's ε₁ first rises through zero at 1.10 eV, but with an ε₂ of 28 that is too damped to count as a plasmon. The lowest zero that is sharp, or has little loss, is the plasmon at 13.43 eV.", "Up to 8 eV, the mean ε₂ of the transitions between bands has a local peak of 11 at 5.0 eV. For light polarised across c, the ε₂ of the transitions between bands is already over 1 at 0.3 eV, the lowest energy that is looked at, so no onset is given. A clear window, in which it stays under 1 just above the plasmon, is looked for only where the plasmon lies under 5 eV.", "At 633 nm, depending on the polarisation, it reflects 59% across c and 64% along c, a contrast of 5 points.", "The absorption of a small sphere of it in water has no strong, clear peak between 0.5 and 5 eV, but rises to 40 μm² per μm³ by 5 eV. The sphere's plasmon needs ε₁ near −3.5 and a small ε₂.", "From 0.39 eV to 1.10 eV, ε₁ is negative for one polarisation and positive for another, and that is the widest of several such stretches. But to count as hyperbolic it has to be larger in size than ε₂ in both, and no such range is 0.05 eV wide. Within that stretch it comes nearest at 0.56 eV, where ε is −11 + 64i across c and 14 + 49i along c."]}, "run_times": {"this_property": ["r²SCAN single point with independent-particle optics (16 atoms, 392 k-points, 177 bands, k·p interpolation between the k-points): 2.5 min on 4 vCPUs (AMD EPYC)."]}}